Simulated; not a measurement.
{"formula": "Ba3In4Sn7", "space_group": "C2/m", "property": "Mössbauer parameters", "of": {"nucleus": "119Sn"}, "method": {"name": "r²SCAN", "program": "dft", "known_error": "In our tests its isomer shifts missed 27 measured ones by 0.12 mm/s on average, and its splittings were typically a quarter off, and too large for tin(II)."}, "notes": ["The parameters are for atoms at rest. Velocities are for the γ ray of 23.87 keV. The splitting has the sign of eQVzz, for the excited level's tabulated quadrupole moment Q of −132 mb (Stone, IAEA, INDC(NDS)-0833, 2021). A site's number counts its element's sites in the structure's order.", "The isomer shift is against CaSnO₃ or SnO₂, from the density at the nucleus by a straight line that is fitted to the measured shifts of 27 sites. How well it ranks similar crystals hasn't been tested.", "Spin–orbit coupling is left out, which can move the gradients at and beside In and Sn. In our tests it moved some heavy elements' by next to nothing, and Bi's in Bi₂Se₃ by over half.", "The remaining notes are on the crystal's structure and ground state.", "r²SCAN puts grey tin, the reference for Sn, about 0.1 eV per atom too far below white tin, the metal (against the real difference in Mehl et al., arXiv:2010.07168). So a metal's formation energy can be about 0.1 eV too high for each Sn atom, as our fit to measured intermetallics also finds, with a wide scatter. That changes its energy above the hull only where elemental Sn is a competing phase."], "structure": {"cell": {"a": 19.12, "b": 5.074, "c": 10.997, "beta": 124.97}, "sites": [["Ba", "2a", 0, 0, 0], ["Ba", "4i", 0.3196, 0, 0.319], ["In", "4i", 0.1437, 0, 0.4184], ["In", "4i", 0.328, 0, 0.9644], ["Sn", "2c", 0, 0, 0.5], ["Sn", "4i", 0.1405, 0, 0.8696], ["Sn", "4i", 0.3304, 0, 0.7], ["Sn", "4i", 0.5003, 0, 0.2762]], "relaxed_in": "r²SCAN", "starting_structure": "a calculated one from the Alexandria database"}, "values": {"sites": {"Sn1": {"isomer_shift_mm_per_s": 2.96, "quadrupole_splitting_mm_per_s": -1.23, "Vzz_1e21_V_per_m2": 14.7, "asymmetry": 0.2, "Vzz_axis": "at 47° to its shortest bond (to In)"}, "Sn2": {"isomer_shift_mm_per_s": 2.41, "quadrupole_splitting_mm_per_s": 0.93, "Vzz_1e21_V_per_m2": -10.9, "asymmetry": 0.37, "Vzz_axis": "at 61° to its shortest bond (to In)"}, "Sn3": {"isomer_shift_mm_per_s": 2.19, "quadrupole_splitting_mm_per_s": -0.51, "Vzz_1e21_V_per_m2": 5.62, "asymmetry": 0.79, "Vzz_axis": "towards a neighbouring Sn"}, "Sn4": {"isomer_shift_mm_per_s": 2.71, "quadrupole_splitting_mm_per_s": 1.34, "Vzz_1e21_V_per_m2": -15.9, "asymmetry": 0.29, "Vzz_axis": "at 66° to its shortest bond (to Sn)"}}, "mean_isomer_shift_mm_per_s": 2.51}, "ground_state": {"method": "r²SCAN", "program": "dft", "energy_above_hull_meV_per_atom": 73, "magnetic_order": "none"}, "notes_on_the_results": {"notes": ["By Löwdin's projections, Sn1's valence shell holds 1.66 s and 2.25 p electrons, of which the p orbital along the axis of Vzz holds 0.63 electrons, and the two across it 0.81 each on average; Sn2's valence shell holds 1.45 s and 2.60 p electrons, of which the p orbital along the axis of Vzz holds 0.96 electrons, and the two across it 0.82 each on average; Sn4's valence shell holds 1.59 s and 2.44 p electrons, of which the p orbital along the axis of Vzz holds 0.97 electrons, and the two across it 0.74 each on average. These counts move charge from anions to cations, so they compare only between sites with like neighbours, and to about 0.03 electron. In our tests such counts followed large changes of a gradient, but not always those of about 10%. In a few test crystals an s electron was worth about +3.6 mm/s of shift, and a p electron −0.4."]}, "run_times": {"this_property": ["r²SCAN single point with electric field gradients, 2 runs (14 atoms): 18 s (240 k-points) and 36 s (432 k-points) on 16 vCPUs (AMD EPYC).", "r²SCAN single point (14 atoms, 240 k-points): 31 s on 16 vCPUs (AMD EPYC).", "Together these used 23 vCPU-minutes."]}}